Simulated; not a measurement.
{"formula": "NaLi2Ru6O12", "space_group": "P-6", "property": "surface energy and work function", "of": {"face": "(1 1 -2 0)", "terminations": ["NaLi (out of NaLi2), with O at 0.20 Å beneath it as cut", "Li (out of NaLi2), with O at 0.26 Å beneath it as cut"]}, "method": {"name": "r²SCAN on a slab", "program": "dft", "known_error": "In our r²SCAN tests on four faces of Fe and Ni, work functions were 0.25 to 1.0 eV too low, and Fe's mean surface energy matched measurement; other magnets' are untested."}, "notes": ["The slab was started in the crystal's magnetic order, and no other was tried at the face.", "The surface stress is rough: in our test on one face of a metal, it went from 0.8 to 1.9 N/m with the mesh and the thickness.", "The moments are sizes, for each element's outermost atoms, however deep those lie. Each is within a sphere whose radius is about 0.4 of its atom's shortest bond, so a change in that bond at the face changes the value by that alone.", "The cut shares one plane's atoms unevenly between the two sides, and a face that ends in a whole plane can have very different values.", "The slab's two sides differ, so its energy and stress are their means, and any pair of numbers is in the order of the terminations.", "The slab is bare and stoichiometric. A learned potential (PET-OMat) chose its cut and starting positions, from which r²SCAN relaxed it, with its middle held. A reconstruction may have been missed, and no other thickness was tried.", "The remaining notes are on the crystal's structure and ground state.", "Without a U, r²SCAN can turn an insulating oxide or halide with moments into a metal.", "r²SCAN can give a metal moments that are too large, or that the real one lacks, and can choose the wrong order."], "caution": "The crystal's structure or ground state is in some doubt; see the notes after the results.", "structure": {"cell": {"a": 9.425, "c": 2.743}, "sites": [["Na", "1a", 0, 0, 0], ["Li", "1c", "1/3", "2/3", 0], ["Li", "1f", "2/3", "1/3", 0.5], ["Ru", "3j", 0.0151, 0.3535, 0], ["Ru", "3k", 0.3608, 0.346, 0.5], ["O", "3j", 0.1112, 0.8061, 0], ["O", "3j", 0.5463, 0.4122, 0], ["O", "3k", 0.1323, 0.5382, 0.5], ["O", "3k", 0.2804, 0.103, 0.5]], "relaxed_in": "r²SCAN", "starting_structure": "a calculated one from the Materials Project", "slab": {"atoms": 63, "thickness_A": 14.1, "surface_cell": {"a": 2.74, "b": 16.32, "gamma": 90.0}}}, "values": {"mean_surface_energy_J_per_m2": 1.4, "work_function_eV": [3.84, 5.05], "mean_tensile_surface_stress_averaged_over_directions_N_per_m": -0.3, "outer_atoms_move_out_from_slab_middle_A": [{"Li": -0.39, "Na": -0.43}, {"Li": -0.4}], "moment_within_spheres_of_topmost_atoms_μB": [{"Ru": 0.34}, {"Ru": 0.3}], "their_moment_within_spheres_in_the_crystal_μB": [{"Ru": 0.29}, {"Ru": 0.44}]}, "ground_state": {"method": "r²SCAN", "program": "dft", "energy_above_hull_meV_per_atom": 46, "magnetic_order": "ferrimagnetic"}, "notes_on_the_results": {"notes": ["The cut breaks 11.2 Na–O (2.52 to 2.69 Å), 8.9 Li–O (2.14 to 2.15 Å) and 8.9 Ru–O (1.95 to 2.05 Å) bonds per nm², for the two new faces together.", "Another cut of this face gives 1.53 J/m², as the mean of its two sides.", "Another cut of this face gives 1.38 J/m², as the mean of its two sides.", "The remaining notes are on the crystal's structure and ground state.", "The crystal's relaxation moved far from the starting structure.", "The crystal's relaxation began in space group P-3 with 21 atoms in the primitive cell, and didn't keep that symmetry.", "Another structure of this formula, one from the Materials Project in space group P-1, lies 33 meV per atom below the crystal.", "The ground state leaves out spin–orbit coupling, which is strong on Ru, and can change or remove the moments, and with them the order and any gap."]}, "run_times": {"this_property": ["The learned potential PET-OMat, first guess at the structure, which DFT may not use (21 atoms): 16 s on 4 vCPUs (AMD EPYC).", "The learned potential PET-OMat, screening and relaxations of candidate slabs, 5 runs: from 91 s (at most 96 atoms, 1 face) to 5.7 min (at most 96 atoms, 6 faces) on 16 vCPUs, summing to 15 min.", "r²SCAN relaxation in a fixed cell, 6 runs (spin-polarised, cell with vacuum): from 7.7 min (63 atoms, 42 k-points, 6 steps) to 37 min (84 atoms, 28 k-points, 19 steps) on 16 vCPUs, summing to 86 min.", "r²SCAN single point, 10 runs (spin-polarised): from 3.7 min (21 atoms, 960 k-points) to 18 min (84 atoms, 60 k-points, cell with vacuum) on 16 vCPUs (AMD EPYC), summing to 79 min.", "Together these used 48 vCPU-hours.", "These runs were for 6 cuts of its faces together."]}}